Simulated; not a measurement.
{"material": "amorphous In₀.₆Nb₀.₄O₁.₉ on 4H-SiC", "family": "amorphous insulators on GaN and silicon carbide", "design": {"channel": "4H-SiC", "host": "In", "guest": "Nb", "share": 0.4, "nitrogen": 0}, "what": "one periodic stack of amorphous In₀.₆Nb₀.₄O₁.₉ and 4H-SiC(0001), with two interfaces", "formula": "In20Nb14C120H24O77Si120", "method": "Quenched from the melt with the learned potential PET-MAD, and partly relaxed in r²SCAN with the channel's inner planes held. The barriers use this stack's line-up, HSE06 edges for the channel, and dielectric-dependent PBE0 edges for the vibrating glass. The channel is two mirrored halves, whose backs are capped with hydrogen and face each other across a gap.", "check_against_measurements": {"summary": "Barriers for holes were compared with 18 photoemission values from three groups, mostly of simple oxides on GaN. A change of insulator within one group's values was 0.63 eV off, against 1.03 eV for predicting no change, but among the metal oxides alone it was hardly better than predicting no change. Barriers for electrons failed the same check (1.6 eV off, no better than no change), and oxynitrides, the interface's own dipole and the other properties are unchecked.", "properties": {"barrier for holes": {"bar": "missed, with an error in a change of 0.63 eV, where 0.5 was allowed and predicting no change gives 1.03", "least_change_taken_as_resolved": "0.65 eV"}}, "failed": {"barrier for electrons": "an error in a change of 1.63 eV, against a bar of 0.50 and 1.60 for predicting no change"}}, "known_limit": "Against 12 measured cases on GaN and SiC, ten of this method's conduction edges were within about 0.8 eV, as often high as low. MgO's was about 3 eV too low, and that of an oxide of Al and Ti 1.5 eV too high. So a change in the barrier for electrons between insulators was no better than predicting none.", "caveats": ["By our own rule, a cell is partly crystallised if its cations' strongest Bragg peak is over half a perfect crystal's. Glassy ones have 0.15 to 0.4 of it, and some lie between.", "The hybrid's gaps of these glasses can miss those of real films by about 2 eV either way. Silica's is 9.9 eV against a measured 8.9 (Afanas'ev and Stesmans, 2000), and MgO's barriers on GaN are 2.3 eV for holes and 0.1 for electrons, against a measured 1.2 and 2.8 (Supardan and colleagues, 2019)."], "quench_ps": 13.8, "partly_crystallised": false, "strongest_bragg_peak_of_the_cations": 0.261, "barriers_ev": {"electrons": -1.112, "holes": 2.305}, "r2scan_gap_at_one_k_point_ev": 1.469, "largest_force_left_ev_angstrom": 0.09, "structure_from_learned_potential": {"lattice_angstrom": [[9.228, 5.328, 0.0], [-9.228, 5.328, 0.0], [0.0, 0.0, 45.876]], "sites_fractional": [["Si", 0.9964, 0.5018, 0.5981], ["Si", 0.1674, 0.835, 0.5988], ["Si", 0.0053, 0.0007, 0.5969], ["Si", 0.1642, 0.3353, 0.5978], ["Si", 0.3352, 0.6698, 0.5977], ["Si", 0.3351, 0.1685, 0.5978], ["Si", 0.497, 0.4972, 0.5978], ["Si", 0.6643, 0.8331, 0.5966], ["Si", 0.4989, 0.9995, 0.5971], ["Si", 0.6655, 0.3369, 0.5978], ["Si", 0.8348, 0.6671, 0.5976], ["Si", 0.8337, 0.1652, 0.5974], ["C", 0.1665, 0.667, 0.5848], ["C", 0.3334, 0.0012, 0.584], ["C", 0.1693, 0.1705, 0.584], ["C", 0.3326, 0.5016, 0.5841], ["C", 0.4993, 0.8344, 0.5829], ["C", 0.4995, 0.3338, 0.5833], ["C", 0.6654, 0.6655, 0.5846], ["C", 0.8343, 0.999, 0.5836], ["C", 0.6664, 0.1681, 0.5848], ["C", 0.832, 0.5003, 0.5833], ["C", 0.0011, 0.8326, 0.5835], ["C", 0.9981, 0.3348, 0.5839], ["Si", 0.1664, 0.6666, 0.5431], ["Si", 0.333, 0.0001, 0.5428], ["Si", 0.1674, 0.1676, 0.5428], ["Si", 0.3331, 0.5002, 0.5428], ["Si", 0.4996, 0.8334, 0.5422], ["Si", 0.4998, 0.3333, 0.5425], ["Si", 0.6665, 0.6663, 0.5429], ["Si", 0.8336, 0.9997, 0.5426], ["Si", 0.6665, 0.1671, 0.543], ["Si", 0.8331, 0.5, 0.5426], ["Si", 0.0002, 0.8329, 0.5427], ["Si", 0.9996, 0.3337, 0.5428], ["C", 0.1667, 0.5, 0.5289], ["C", 0.3333, 0.8333, 0.5289], ["C", 0.1667, 1.0, 0.5289], ["C", 0.3333, 0.3333, 0.5289], ["C", 0.5, 0.6667, 0.5289], ["C", 0.5, 0.1667, 0.5289], ["C", 0.6667, 0.5, 0.5289], ["C", 0.8333, 0.8333, 0.5289], ["C", 0.6667, 1.0, 0.5289], ["C", 0.8333, 0.3333, 0.5289], ["C", 0.0, 0.6667, 0.5289], ["C", 0.0, 0.1667, 0.5289], ["Si", 0.1667, 0.5, 0.4876], ["Si", 0.3333, 0.8333, 0.4876], ["Si", 0.1667, 1.0, 0.4876], ["Si", 0.3333, 0.3333, 0.4876], ["Si", 0.5, 0.6667, 0.4876], ["Si", 0.5, 0.1667, 0.4876], ["Si", 0.6667, 0.5, 0.4876], ["Si", 0.8333, 0.8333, 0.4876], ["Si", 0.6667, 1.0, 0.4876], ["Si", 0.8333, 0.3333, 0.4876], ["Si", 0.0, 0.6667, 0.4876], ["Si", 0.0, 0.1667, 0.4876], ["C", 0.1667, 0.6667, 0.4738], ["C", 0.3333, 0.0, 0.4738], ["C", 0.1667, 0.1667, 0.4738], ["C", 0.3333, 0.5, 0.4738], ["C", 0.5, 0.8333, 0.4738], ["C", 0.5, 0.3333, 0.4738], ["C", 0.6667, 0.6667, 0.4738], ["C", 0.8333, 0.0, 0.4738], ["C", 0.6667, 0.1667, 0.4738], ["C", 0.8333, 0.5, 0.4738], ["C", 0.0, 0.8333, 0.4738], ["C", 0.0, 0.3333, 0.4738], ["Si", 0.1667, 0.6667, 0.4327], ["Si", 0.3333, 0.0, 0.4327], ["Si", 0.1667, 0.1667, 0.4327], ["Si", 0.3333, 0.5, 0.4327], ["Si", 0.5, 0.8333, 0.4327], ["Si", 0.5, 0.3333, 0.4327], ["Si", 0.6667, 0.6667, 0.4327], ["Si", 0.8333, 0.0, 0.4327], ["Si", 0.6667, 0.1667, 0.4327], ["Si", 0.8333, 0.5, 0.4327], ["Si", 0.0, 0.8333, 0.4327], ["Si", 0.0, 0.3333, 0.4327], ["C", 1.0, 0.5, 0.4191], ["C", 0.1667, 0.8333, 0.4191], ["C", 0.0, 0.0, 0.4191], ["C", 0.1667, 0.3333, 0.4191], ["C", 0.3333, 0.6667, 0.4191], ["C", 0.3333, 0.1667, 0.4191], ["C", 0.5, 0.5, 0.4191], ["C", 0.6667, 0.8333, 0.4191], ["C", 0.5, 1.0, 0.4191], ["C", 0.6667, 0.3333, 0.4191], ["C", 0.8333, 0.6667, 0.4191], ["C", 0.8333, 0.1667, 0.4191], ["Si", 1.0, 0.5, 0.3778], ["Si", 0.1667, 0.8333, 0.3778], ["Si", 0.0, 0.0, 0.3778], ["Si", 0.1667, 0.3333, 0.3778], ["Si", 0.3333, 0.6667, 0.3778], ["Si", 0.3333, 0.1667, 0.3778], ["Si", 0.5, 0.5, 0.3778], ["Si", 0.6667, 0.8333, 0.3778], ["Si", 0.5, 1.0, 0.3778], ["Si", 0.6667, 0.3333, 0.3778], ["Si", 0.8333, 0.6667, 0.3778], ["Si", 0.8333, 0.1667, 0.3778], ["C", 0.1667, 0.6667, 0.3641], ["C", 0.3333, 0.0, 0.3641], ["C", 0.1667, 0.1667, 0.3641], ["C", 0.3333, 0.5, 0.3641], ["C", 0.5, 0.8333, 0.3641], ["C", 0.5, 0.3333, 0.3641], ["C", 0.6667, 0.6667, 0.3641], ["C", 0.8333, 0.0, 0.3641], ["C", 0.6667, 0.1667, 0.3641], ["C", 0.8333, 0.5, 0.3641], ["C", 0.0, 0.8333, 0.3641], ["C", 0.0, 0.3333, 0.3641], ["H", 0.1667, 0.6667, 0.3407], ["H", 0.3333, 0.0, 0.3407], ["H", 0.1667, 0.1667, 0.3407], ["H", 0.3333, 0.5, 0.3407], ["H", 0.5, 0.8333, 0.3407], ["H", 0.5, 0.3333, 0.3407], ["H", 0.6667, 0.6667, 0.3407], ["H", 0.8333, 0.0, 0.3407], ["H", 0.6667, 0.1667, 0.3407], ["H", 0.8333, 0.5, 0.3407], ["H", 0.0, 0.8333, 0.3407], ["H", 0.0, 0.3333, 0.3407], ["Si", 0.9973, 0.5015, 0.9997], ["Si", 0.1644, 0.8362, 0.9991], ["Si", 0.9972, 0.9987, 0.0004], ["Si", 0.1648, 0.3355, 0.9998], ["Si", 0.3269, 0.6661, 0.9988], ["Si", 0.3317, 0.1675, 0.0011], ["Si", 0.4968, 0.4992, 0.9996], ["Si", 0.6636, 0.8303, 0.9986], ["Si", 0.4995, 0.0009, 0.9998], ["Si", 0.6664, 0.3344, 0.0011], ["Si", 0.8319, 0.6687, 0.9994], ["Si", 0.8316, 0.1694, 0.9991], ["C", 0.1634, 0.6678, 0.0134], ["C", 0.3331, 0.0014, 0.0135], ["C", 0.1641, 0.1678, 0.0136], ["C", 0.3315, 0.5015, 0.0132], ["C", 0.497, 0.8318, 0.0127], ["C", 0.4986, 0.3343, 0.0138], ["C", 0.6634, 0.6654, 0.0132], ["C", 0.8298, 0.0, 0.0127], ["C", 0.6652, 0.1666, 0.014], ["C", 0.8327, 0.5021, 0.0138], ["C", 0.9983, 0.834, 0.0139], ["C", 0.9985, 0.3346, 0.0133], ["Si", 0.166, 0.6669, 0.0545], ["Si", 0.3334, 0.0001, 0.0547], ["Si", 0.166, 0.1669, 0.0548], ["Si", 0.3332, 0.5007, 0.0546], ["Si", 0.4994, 0.8327, 0.0542], ["Si", 0.4999, 0.3337, 0.055], ["Si", 0.666, 0.6665, 0.0545], ["Si", 0.8324, 0.9998, 0.0543], ["Si", 0.6664, 0.1664, 0.0549], ["Si", 0.8337, 0.5007, 0.0548], ["Si", 0.9997, 0.8332, 0.0547], ["Si", 0.9997, 0.3335, 0.0546], ["C", 0.1667, 0.5, 0.0685], ["C", 0.3333, 0.8333, 0.0685], ["C", 0.1667, 1.0, 0.0685], ["C", 0.3333, 0.3333, 0.0685], ["C", 0.5, 0.6667, 0.0685], ["C", 0.5, 0.1667, 0.0685], ["C", 0.6667, 0.5, 0.0685], ["C", 0.8333, 0.8333, 0.0685], ["C", 0.6667, 1.0, 0.0685], ["C", 0.8333, 0.3333, 0.0685], ["C", 0.0, 0.6667, 0.0685], ["C", 0.0, 0.1667, 0.0685], ["Si", 0.1667, 0.5, 0.1098], ["Si", 0.3333, 0.8333, 0.1098], ["Si", 0.1667, 1.0, 0.1098], ["Si", 0.3333, 0.3333, 0.1098], ["Si", 0.5, 0.6667, 0.1098], ["Si", 0.5, 0.1667, 0.1098], ["Si", 0.6667, 0.5, 0.1098], ["Si", 0.8333, 0.8333, 0.1098], ["Si", 0.6667, 1.0, 0.1098], ["Si", 0.8333, 0.3333, 0.1098], ["Si", 0.0, 0.6667, 0.1098], ["Si", 0.0, 0.1667, 0.1098], ["C", 0.1667, 0.6667, 0.1235], ["C", 0.3333, 0.0, 0.1235], ["C", 0.1667, 0.1667, 0.1235], ["C", 0.3333, 0.5, 0.1235], ["C", 0.5, 0.8333, 0.1235], ["C", 0.5, 0.3333, 0.1235], ["C", 0.6667, 0.6667, 0.1235], ["C", 0.8333, 0.0, 0.1235], ["C", 0.6667, 0.1667, 0.1235], ["C", 0.8333, 0.5, 0.1235], ["C", 0.0, 0.8333, 0.1235], ["C", 0.0, 0.3333, 0.1235], ["Si", 0.1667, 0.6667, 0.1647], ["Si", 0.3333, 0.0, 0.1647], ["Si", 0.1667, 0.1667, 0.1647], ["Si", 0.3333, 0.5, 0.1647], ["Si", 0.5, 0.8333, 0.1647], ["Si", 0.5, 0.3333, 0.1647], ["Si", 0.6667, 0.6667, 0.1647], ["Si", 0.8333, 0.0, 0.1647], ["Si", 0.6667, 0.1667, 0.1647], ["Si", 0.8333, 0.5, 0.1647], ["Si", 0.0, 0.8333, 0.1647], ["Si", 0.0, 0.3333, 0.1647], ["C", 1.0, 0.5, 0.1783], ["C", 0.1667, 0.8333, 0.1783], ["C", 0.0, 0.0, 0.1783], ["C", 0.1667, 0.3333, 0.1783], ["C", 0.3333, 0.6667, 0.1783], ["C", 0.3333, 0.1667, 0.1783], ["C", 0.5, 0.5, 0.1783], ["C", 0.6667, 0.8333, 0.1783], ["C", 0.5, 1.0, 0.1783], ["C", 0.6667, 0.3333, 0.1783], ["C", 0.8333, 0.6667, 0.1783], ["C", 0.8333, 0.1667, 0.1783], ["Si", 1.0, 0.5, 0.2195], ["Si", 0.1667, 0.8333, 0.2195], ["Si", 0.0, 0.0, 0.2195], ["Si", 0.1667, 0.3333, 0.2195], ["Si", 0.3333, 0.6667, 0.2195], ["Si", 0.3333, 0.1667, 0.2195], ["Si", 0.5, 0.5, 0.2195], ["Si", 0.6667, 0.8333, 0.2195], ["Si", 0.5, 1.0, 0.2195], ["Si", 0.6667, 0.3333, 0.2195], ["Si", 0.8333, 0.6667, 0.2195], ["Si", 0.8333, 0.1667, 0.2195], ["C", 0.1667, 0.6667, 0.2333], ["C", 0.3333, 0.0, 0.2333], ["C", 0.1667, 0.1667, 0.2333], ["C", 0.3333, 0.5, 0.2333], ["C", 0.5, 0.8333, 0.2333], ["C", 0.5, 0.3333, 0.2333], ["C", 0.6667, 0.6667, 0.2333], ["C", 0.8333, 0.0, 0.2333], ["C", 0.6667, 0.1667, 0.2333], ["C", 0.8333, 0.5, 0.2333], ["C", 0.0, 0.8333, 0.2333], ["C", 0.0, 0.3333, 0.2333], ["H", 0.1667, 0.6667, 0.2566], ["H", 0.3333, 0.0, 0.2566], ["H", 0.1667, 0.1667, 0.2566], ["H", 0.3333, 0.5, 0.2566], ["H", 0.5, 0.8333, 0.2566], ["H", 0.5, 0.3333, 0.2566], ["H", 0.6667, 0.6667, 0.2566], ["H", 0.8333, 0.0, 0.2566], ["H", 0.6667, 0.1667, 0.2566], ["H", 0.8333, 0.5, 0.2566], ["H", 0.0, 0.8333, 0.2566], ["H", 0.0, 0.3333, 0.2566], ["O", 0.9955, 0.7547, 0.8443], ["O", 0.5043, 0.9987, 0.9639], ["In", 0.8486, 0.9714, 0.6548], ["O", 0.8328, 0.9776, 0.9119], ["In", 0.9759, 0.3256, 0.6611], ["O", 0.3181, 0.632, 0.7414], ["Nb", 0.6983, 0.5412, 0.7663], ["O", 0.008, 0.8407, 0.904], ["Nb", 0.1523, 0.5125, 0.9328], ["In", 0.3257, 0.8674, 0.9366], ["In", 0.436, 0.4745, 0.8803], ["Nb", 0.5042, 0.3252, 0.6627], ["O", 0.1788, 0.6735, 0.9116], ["O", 0.3469, 0.3384, 0.6832], ["O", 0.5996, 0.6778, 0.8973], ["O", 0.7357, 0.3936, 0.7638], ["O", 0.3181, 0.9833, 0.8993], ["In", 0.158, 0.1958, 0.7063], ["O", 0.3486, 0.1964, 0.7937], ["O", 0.3442, 0.7814, 0.8603], ["O", 0.5045, 0.8665, 0.9114], ["O", 0.703, 0.835, 0.8453], ["O", 0.294, 0.4975, 0.8022], ["O", 0.8327, 0.6754, 0.9643], ["Nb", 0.5327, 0.805, 0.8745], ["O", 0.3552, 0.682, 0.6338], ["O", 0.3554, 0.8426, 0.6867], ["O", 0.8031, 0.6779, 0.7355], ["O", 0.021, 0.0036, 0.6319], ["O", 0.8186, 0.6586, 0.7971], ["O", 0.9784, 0.3852, 0.9149], ["O", 0.1727, 0.835, 0.6338], ["O", 0.1509, 0.4636, 0.6891], ["O", 0.6565, 0.3491, 0.6336], ["In", 0.6846, 0.0073, 0.938], ["O", 0.0087, 0.6759, 0.6904], ["O", 0.1283, 0.6142, 0.8153], ["In", 0.5154, 0.1101, 0.8802], ["O", 0.3297, 0.183, 0.9652], ["O", 0.8391, 0.1557, 0.6329], ["O", 0.9348, 0.9997, 0.7353], ["O", 0.6059, 0.4876, 0.8489], ["O", 0.4828, 0.1911, 0.8417], ["O", 0.1562, 0.3468, 0.6334], ["In", 0.0245, 0.8442, 0.7311], ["O", 0.4936, 0.9825, 0.6332], ["Nb", 0.3165, 0.661, 0.8205], ["Nb", 0.497, 0.8535, 0.6622], ["O", 0.9791, 0.4989, 0.634], ["O", 0.8683, 0.1194, 0.7944], ["Nb", 0.7984, 0.0448, 0.719], ["O", 0.4795, 0.4759, 0.6334], ["O", 0.1758, 0.3491, 0.9637], ["O", 0.4613, 0.3475, 0.9116], ["O", 0.6405, 0.0465, 0.7409], ["O", 0.665, 0.5075, 0.6819], ["O", 0.4278, 0.6209, 0.8516], ["In", 0.2693, 0.9791, 0.6662], ["O", 0.8412, 0.6593, 0.633], ["O", 0.9922, 0.4923, 0.9635], ["Nb", 0.3148, 0.307, 0.9377], ["O", 0.4876, 0.4887, 0.9632], ["O", 0.7703, 0.5011, 0.9157], ["In", 0.7704, 0.223, 0.7689], ["O", 0.8144, 0.8148, 0.6871], ["Nb", 0.3961, 0.0479, 0.7957], ["In", 0.0588, 0.7528, 0.7982], ["Nb", 0.8603, 0.5499, 0.6659], ["In", 0.6705, 0.6362, 0.9366], ["Nb", 0.6517, 0.6806, 0.7068], ["O", 0.6038, 0.1143, 0.7997], ["O", 0.3492, 0.171, 0.6337], ["In", 0.1341, 0.6047, 0.7179], ["O", 0.5019, 0.6801, 0.6818], ["O", 0.959, 0.1435, 0.6859], ["In", 0.0382, 0.1031, 0.7754], ["O", 0.8359, 0.3812, 0.6816], ["O", 0.303, 0.6595, 0.963], ["O", 0.2869, 0.4643, 0.9148], ["O", 0.6759, 0.3402, 0.9658], ["O", 0.5396, 0.5205, 0.7367], ["O", 0.6723, 0.1899, 0.913], ["O", 0.5293, 0.4731, 0.7911], ["Nb", 0.7995, 0.3692, 0.933], ["O", 0.0734, 0.9327, 0.7759], ["O", 0.8281, 0.1802, 0.9636], ["Nb", 0.4481, 0.3351, 0.8261], ["In", 0.1568, 0.808, 0.8749], ["O", 0.6722, 0.9821, 0.6824], ["In", 0.7809, 0.6924, 0.8425], ["Nb", 0.9988, 0.9829, 0.9237], ["O", 0.4691, 0.1656, 0.6819], ["In", 0.3237, 0.5004, 0.6606], ["O", 0.6554, 0.8383, 0.6323], ["O", 0.2685, 0.9054, 0.8196], ["O", 0.4739, 0.8114, 0.7973], ["O", 0.0735, 0.6957, 0.7513], ["O", 0.6629, 0.8231, 0.9627], ["O", 0.3028, 0.3168, 0.8487], ["In", 0.4632, 0.8448, 0.7491], ["O", 0.616, 0.0039, 0.8599], ["O", 0.3594, 0.962, 0.76], ["O", 0.6454, 0.822, 0.7311], ["O", 0.9, 0.2335, 0.7344], ["In", 0.6809, 0.9792, 0.8175], ["O", 0.1683, 0.8491, 0.9643], ["O", 0.1559, 0.0011, 0.7005], ["In", 0.3536, 0.4725, 0.7608], ["O", 0.1915, 0.269, 0.7491], ["O", 0.1615, 0.1641, 0.9146], ["O", 0.9981, 0.9974, 0.9647]]}, "structure_after_r2scan": {"lattice_angstrom": [[9.228, 5.328, 0.0], [-9.228, 5.328, 0.0], [0.0, 0.0, 45.876]], "sites_fractional": [["Si", 0.9966, 0.5006, 0.5978], ["Si", 0.1674, 0.8332, 0.5984], ["Si", 0.0059, 0.9993, 0.597], ["Si", 0.1638, 0.3338, 0.5977], ["Si", 0.3356, 0.6683, 0.5975], ["Si", 0.3354, 0.1676, 0.5975], ["Si", 0.4974, 0.4954, 0.5975], ["Si", 0.664, 0.8319, 0.5966], ["Si", 0.4985, 0.9979, 0.597], ["Si", 0.6659, 0.3357, 0.5973], ["Si", 0.8351, 0.6665, 0.5974], ["Si", 0.8339, 0.1644, 0.5975], ["C", 0.1668, 0.6656, 0.5847], ["C", 0.3334, 0.0001, 0.584], ["C", 0.1692, 0.1693, 0.584], ["C", 0.3328, 0.5001, 0.5842], ["C", 0.4994, 0.8334, 0.583], ["C", 0.4999, 0.3325, 0.5831], ["C", 0.6655, 0.6648, 0.5847], ["C", 0.8345, 0.9979, 0.5839], ["C", 0.6664, 0.1666, 0.585], ["C", 0.8322, 0.4996, 0.5833], ["C", 0.0014, 0.8318, 0.5834], ["C", 0.9979, 0.3336, 0.584], ["Si", 0.1665, 0.6663, 0.543], ["Si", 0.3331, 0.9999, 0.5427], ["Si", 0.1674, 0.1674, 0.5427], ["Si", 0.3331, 0.4999, 0.5428], ["Si", 0.4996, 0.8332, 0.5422], ["Si", 0.4998, 0.3331, 0.5423], ["Si", 0.6665, 0.6661, 0.5429], ["Si", 0.8336, 0.9995, 0.5426], ["Si", 0.6665, 0.1667, 0.5429], ["Si", 0.8331, 0.4998, 0.5424], ["Si", 0.0003, 0.8328, 0.5426], ["Si", 0.9995, 0.3335, 0.5427], ["C", 0.1667, 0.5, 0.5289], ["C", 0.3333, 0.8333, 0.5289], ["C", 0.1667, 1.0, 0.5289], ["C", 0.3333, 0.3333, 0.5289], ["C", 0.5, 0.6667, 0.5289], ["C", 0.5, 0.1667, 0.5289], ["C", 0.6667, 0.5, 0.5289], ["C", 0.8333, 0.8333, 0.5289], ["C", 0.6667, 1.0, 0.5289], ["C", 0.8333, 0.3333, 0.5289], ["C", 0.0, 0.6667, 0.5289], ["C", 0.0, 0.1667, 0.5289], ["Si", 0.1667, 0.5, 0.4876], ["Si", 0.3333, 0.8333, 0.4876], ["Si", 0.1667, 1.0, 0.4876], ["Si", 0.3333, 0.3333, 0.4876], ["Si", 0.5, 0.6667, 0.4876], ["Si", 0.5, 0.1667, 0.4876], ["Si", 0.6667, 0.5, 0.4876], ["Si", 0.8333, 0.8333, 0.4876], ["Si", 0.6667, 1.0, 0.4876], ["Si", 0.8333, 0.3333, 0.4876], ["Si", 0.0, 0.6667, 0.4876], ["Si", 0.0, 0.1667, 0.4876], ["C", 0.1667, 0.6667, 0.4738], ["C", 0.3333, 0.0, 0.4738], ["C", 0.1667, 0.1667, 0.4738], ["C", 0.3333, 0.5, 0.4738], ["C", 0.5, 0.8333, 0.4738], ["C", 0.5, 0.3333, 0.4738], ["C", 0.6667, 0.6667, 0.4738], ["C", 0.8333, 0.0, 0.4738], ["C", 0.6667, 0.1667, 0.4738], ["C", 0.8333, 0.5, 0.4738], ["C", 0.0, 0.8333, 0.4738], ["C", 0.0, 0.3333, 0.4738], ["Si", 0.1667, 0.6667, 0.4327], ["Si", 0.3333, 0.0, 0.4327], ["Si", 0.1667, 0.1667, 0.4327], ["Si", 0.3333, 0.5, 0.4327], ["Si", 0.5, 0.8333, 0.4327], ["Si", 0.5, 0.3333, 0.4327], ["Si", 0.6667, 0.6667, 0.4327], ["Si", 0.8333, 0.0, 0.4327], ["Si", 0.6667, 0.1667, 0.4327], ["Si", 0.8333, 0.5, 0.4327], ["Si", 0.0, 0.8333, 0.4327], ["Si", 0.0, 0.3333, 0.4327], ["C", 1.0, 0.5, 0.4191], ["C", 0.1667, 0.8333, 0.4191], ["C", 0.0, 0.0, 0.4191], ["C", 0.1667, 0.3333, 0.4191], ["C", 0.3333, 0.6667, 0.4191], ["C", 0.3333, 0.1667, 0.4191], ["C", 0.5, 0.5, 0.4191], ["C", 0.6667, 0.8333, 0.4191], ["C", 0.5, 1.0, 0.4191], ["C", 0.6667, 0.3333, 0.4191], ["C", 0.8333, 0.6667, 0.4191], ["C", 0.8333, 0.1667, 0.4191], ["Si", 1.0, 0.5, 0.3778], ["Si", 0.1667, 0.8333, 0.3778], ["Si", 0.0, 0.0, 0.3778], ["Si", 0.1667, 0.3333, 0.3778], ["Si", 0.3333, 0.6667, 0.3778], ["Si", 0.3333, 0.1667, 0.3778], ["Si", 0.5, 0.5, 0.3778], ["Si", 0.6667, 0.8333, 0.3778], ["Si", 0.5, 1.0, 0.3778], ["Si", 0.6667, 0.3333, 0.3778], ["Si", 0.8333, 0.6667, 0.3778], ["Si", 0.8333, 0.1667, 0.3778], ["C", 0.1667, 0.6667, 0.3641], ["C", 0.3333, 0.0, 0.3641], ["C", 0.1667, 0.1667, 0.3641], ["C", 0.3333, 0.5, 0.3641], ["C", 0.5, 0.8333, 0.3641], ["C", 0.5, 0.3333, 0.3641], ["C", 0.6667, 0.6667, 0.3641], ["C", 0.8333, 0.0, 0.3641], ["C", 0.6667, 0.1667, 0.3641], ["C", 0.8333, 0.5, 0.3641], ["C", 0.0, 0.8333, 0.3641], ["C", 0.0, 0.3333, 0.3641], ["H", 0.1667, 0.6667, 0.3407], ["H", 0.3333, 0.0, 0.3407], ["H", 0.1667, 0.1667, 0.3407], ["H", 0.3333, 0.5, 0.3407], ["H", 0.5, 0.8333, 0.3407], ["H", 0.5, 0.3333, 0.3407], ["H", 0.6667, 0.6667, 0.3407], ["H", 0.8333, 0.0, 0.3407], ["H", 0.6667, 0.1667, 0.3407], ["H", 0.8333, 0.5, 0.3407], ["H", 0.0, 0.8333, 0.3407], ["H", 0.0, 0.3333, 0.3407], ["Si", 0.9995, 0.501, 0.9997], ["Si", 0.1663, 0.8357, 0.9989], ["Si", 0.9988, 0.998, 0.0003], ["Si", 0.1667, 0.3352, 0.0], ["Si", 0.3289, 0.666, 0.9993], ["Si", 0.333, 0.1664, 0.0016], ["Si", 0.4977, 0.4981, 0.0002], ["Si", 0.6648, 0.8305, 0.9995], ["Si", 0.5015, 0.0007, 0.9998], ["Si", 0.6685, 0.3341, 0.0009], ["Si", 0.8343, 0.6682, 0.9995], ["Si", 0.8337, 0.1692, 0.9995], ["C", 0.165, 0.6678, 0.0133], ["C", 0.3345, 0.0006, 0.0134], ["C", 0.1652, 0.1671, 0.0135], ["C", 0.3329, 0.5011, 0.0134], ["C", 0.4983, 0.8318, 0.0129], ["C", 0.5004, 0.3335, 0.0138], ["C", 0.6651, 0.665, 0.0132], ["C", 0.8318, 0.9998, 0.0128], ["C", 0.6667, 0.1666, 0.0139], ["C", 0.8345, 0.5017, 0.0137], ["C", 0.0001, 0.8335, 0.0137], ["C", 0.0005, 0.3345, 0.0133], ["Si", 0.166, 0.6668, 0.0545], ["Si", 0.3336, 0.9999, 0.0547], ["Si", 0.166, 0.1667, 0.0549], ["Si", 0.3333, 0.5005, 0.0547], ["Si", 0.4995, 0.8327, 0.0544], ["Si", 0.5003, 0.3335, 0.055], ["Si", 0.6662, 0.6662, 0.0546], ["Si", 0.8328, 0.9999, 0.0544], ["Si", 0.6665, 0.1663, 0.0548], ["Si", 0.834, 0.5006, 0.0548], ["Si", 0.0001, 0.833, 0.0547], ["Si", 0.0001, 0.3335, 0.0547], ["C", 0.1667, 0.5, 0.0685], ["C", 0.3333, 0.8333, 0.0685], ["C", 0.1667, 1.0, 0.0685], ["C", 0.3333, 0.3333, 0.0685], ["C", 0.5, 0.6667, 0.0685], ["C", 0.5, 0.1667, 0.0685], ["C", 0.6667, 0.5, 0.0685], ["C", 0.8333, 0.8333, 0.0685], ["C", 0.6667, 1.0, 0.0685], ["C", 0.8333, 0.3333, 0.0685], ["C", 0.0, 0.6667, 0.0685], ["C", 0.0, 0.1667, 0.0685], ["Si", 0.1667, 0.5, 0.1098], ["Si", 0.3333, 0.8333, 0.1098], ["Si", 0.1667, 1.0, 0.1098], ["Si", 0.3333, 0.3333, 0.1098], ["Si", 0.5, 0.6667, 0.1098], ["Si", 0.5, 0.1667, 0.1098], ["Si", 0.6667, 0.5, 0.1098], ["Si", 0.8333, 0.8333, 0.1098], ["Si", 0.6667, 1.0, 0.1098], ["Si", 0.8333, 0.3333, 0.1098], ["Si", 0.0, 0.6667, 0.1098], ["Si", 0.0, 0.1667, 0.1098], ["C", 0.1667, 0.6667, 0.1235], ["C", 0.3333, 0.0, 0.1235], ["C", 0.1667, 0.1667, 0.1235], ["C", 0.3333, 0.5, 0.1235], ["C", 0.5, 0.8333, 0.1235], ["C", 0.5, 0.3333, 0.1235], ["C", 0.6667, 0.6667, 0.1235], ["C", 0.8333, 0.0, 0.1235], ["C", 0.6667, 0.1667, 0.1235], ["C", 0.8333, 0.5, 0.1235], ["C", 0.0, 0.8333, 0.1235], ["C", 0.0, 0.3333, 0.1235], ["Si", 0.1667, 0.6667, 0.1647], ["Si", 0.3333, 0.0, 0.1647], ["Si", 0.1667, 0.1667, 0.1647], ["Si", 0.3333, 0.5, 0.1647], ["Si", 0.5, 0.8333, 0.1647], ["Si", 0.5, 0.3333, 0.1647], ["Si", 0.6667, 0.6667, 0.1647], ["Si", 0.8333, 0.0, 0.1647], ["Si", 0.6667, 0.1667, 0.1647], ["Si", 0.8333, 0.5, 0.1647], ["Si", 0.0, 0.8333, 0.1647], ["Si", 0.0, 0.3333, 0.1647], ["C", 1.0, 0.5, 0.1783], ["C", 0.1667, 0.8333, 0.1783], ["C", 0.0, 0.0, 0.1783], ["C", 0.1667, 0.3333, 0.1783], ["C", 0.3333, 0.6667, 0.1783], ["C", 0.3333, 0.1667, 0.1783], ["C", 0.5, 0.5, 0.1783], ["C", 0.6667, 0.8333, 0.1783], ["C", 0.5, 1.0, 0.1783], ["C", 0.6667, 0.3333, 0.1783], ["C", 0.8333, 0.6667, 0.1783], ["C", 0.8333, 0.1667, 0.1783], ["Si", 1.0, 0.5, 0.2195], ["Si", 0.1667, 0.8333, 0.2195], ["Si", 0.0, 0.0, 0.2195], ["Si", 0.1667, 0.3333, 0.2195], ["Si", 0.3333, 0.6667, 0.2195], ["Si", 0.3333, 0.1667, 0.2195], ["Si", 0.5, 0.5, 0.2195], ["Si", 0.6667, 0.8333, 0.2195], ["Si", 0.5, 1.0, 0.2195], ["Si", 0.6667, 0.3333, 0.2195], ["Si", 0.8333, 0.6667, 0.2195], ["Si", 0.8333, 0.1667, 0.2195], ["C", 0.1667, 0.6667, 0.2333], ["C", 0.3333, 0.0, 0.2333], ["C", 0.1667, 0.1667, 0.2333], ["C", 0.3333, 0.5, 0.2333], ["C", 0.5, 0.8333, 0.2333], ["C", 0.5, 0.3333, 0.2333], ["C", 0.6667, 0.6667, 0.2333], ["C", 0.8333, 0.0, 0.2333], ["C", 0.6667, 0.1667, 0.2333], ["C", 0.8333, 0.5, 0.2333], ["C", 0.0, 0.8333, 0.2333], ["C", 0.0, 0.3333, 0.2333], ["H", 0.1667, 0.6667, 0.2566], ["H", 0.3333, 0.0, 0.2566], ["H", 0.1667, 0.1667, 0.2566], ["H", 0.3333, 0.5, 0.2566], ["H", 0.5, 0.8333, 0.2566], ["H", 0.5, 0.3333, 0.2566], ["H", 0.6667, 0.6667, 0.2566], ["H", 0.8333, 0.0, 0.2566], ["H", 0.6667, 0.1667, 0.2566], ["H", 0.8333, 0.5, 0.2566], ["H", 0.0, 0.8333, 0.2566], ["H", 0.0, 0.3333, 0.2566], ["O", 0.0105, 0.7342, 0.8429], ["O", 0.5083, 0.9978, 0.9638], ["In", 0.8491, 0.9717, 0.6542], ["O", 0.8374, 0.9675, 0.9125], ["In", 0.9777, 0.3247, 0.6615], ["O", 0.3285, 0.6299, 0.7422], ["Nb", 0.7169, 0.5451, 0.7665], ["O", 0.0302, 0.8506, 0.9014], ["Nb", 0.1627, 0.5122, 0.9329], ["In", 0.3307, 0.8644, 0.9367], ["In", 0.4533, 0.4693, 0.882], ["Nb", 0.5093, 0.3237, 0.6623], ["O", 0.191, 0.6724, 0.9111], ["O", 0.3523, 0.3378, 0.6831], ["O", 0.6112, 0.6737, 0.8985], ["O", 0.7476, 0.3921, 0.767], ["O", 0.3388, 0.9831, 0.8982], ["In", 0.1614, 0.1967, 0.7058], ["O", 0.3805, 0.2062, 0.7934], ["O", 0.3599, 0.7683, 0.8587], ["O", 0.5132, 0.8588, 0.9118], ["O", 0.7258, 0.8347, 0.8472], ["O", 0.3039, 0.4734, 0.8037], ["O", 0.8357, 0.6734, 0.9642], ["Nb", 0.5476, 0.8021, 0.8755], ["O", 0.3578, 0.6796, 0.6338], ["O", 0.3484, 0.828, 0.6868], ["O", 0.8121, 0.673, 0.7341], ["O", 0.0223, 0.0008, 0.6321], ["O", 0.8386, 0.669, 0.796], ["O", 0.9905, 0.3813, 0.9154], ["O", 0.1731, 0.8303, 0.6334], ["O", 0.1577, 0.4653, 0.6887], ["O", 0.6579, 0.3479, 0.6333], ["In", 0.6923, 0.0086, 0.9383], ["O", 0.0187, 0.684, 0.689], ["O", 0.1739, 0.6387, 0.8101], ["In", 0.536, 0.1207, 0.8802], ["O", 0.3317, 0.1804, 0.9656], ["O", 0.8395, 0.1553, 0.6332], ["O", 0.944, 0.9968, 0.7357], ["O", 0.6275, 0.49, 0.8492], ["O", 0.5122, 0.2035, 0.8407], ["O", 0.1557, 0.344, 0.6335], ["In", 0.0305, 0.8447, 0.7302], ["O", 0.4914, 0.9784, 0.6335], ["Nb", 0.3434, 0.6489, 0.8204], ["Nb", 0.4966, 0.8504, 0.662], ["O", 0.9799, 0.4974, 0.6338], ["O", 0.8859, 0.1215, 0.7951], ["Nb", 0.7995, 0.0328, 0.7191], ["O", 0.4814, 0.472, 0.6332], ["O", 0.1804, 0.3487, 0.9637], ["O", 0.4662, 0.3354, 0.9125], ["O", 0.6451, 0.0396, 0.7421], ["O", 0.67, 0.5098, 0.6814], ["O", 0.452, 0.6138, 0.8522], ["In", 0.2672, 0.9789, 0.6648], ["O", 0.8431, 0.6605, 0.6329], ["O", 0.998, 0.4929, 0.9634], ["Nb", 0.3207, 0.3056, 0.9385], ["O", 0.4888, 0.4871, 0.9636], ["O", 0.7864, 0.4972, 0.9142], ["In", 0.7779, 0.2174, 0.7695], ["O", 0.8172, 0.8215, 0.6883], ["Nb", 0.4148, 0.0534, 0.802], ["In", 0.0855, 0.7631, 0.7966], ["Nb", 0.8692, 0.5547, 0.6652], ["In", 0.6703, 0.6473, 0.9394], ["Nb", 0.6543, 0.6737, 0.7061], ["O", 0.6191, 0.1024, 0.8017], ["O", 0.3505, 0.1703, 0.6335], ["In", 0.164, 0.6281, 0.7148], ["O", 0.5057, 0.6768, 0.6819], ["O", 0.9605, 0.1404, 0.686], ["In", 0.0495, 0.1038, 0.775], ["O", 0.8417, 0.3862, 0.6816], ["O", 0.3085, 0.6594, 0.9633], ["O", 0.3, 0.4663, 0.9152], ["O", 0.6819, 0.3415, 0.9654], ["O", 0.5517, 0.5197, 0.737], ["O", 0.687, 0.1881, 0.9133], ["O", 0.5499, 0.4871, 0.7913], ["Nb", 0.8115, 0.3707, 0.9337], ["O", 0.0911, 0.9383, 0.7757], ["O", 0.8339, 0.1802, 0.9639], ["Nb", 0.4692, 0.348, 0.8258], ["In", 0.1806, 0.8163, 0.8724], ["O", 0.6701, 0.9775, 0.683], ["In", 0.8039, 0.6928, 0.8428], ["Nb", 0.0075, 0.979, 0.9235], ["O", 0.4714, 0.161, 0.6808], ["In", 0.3268, 0.4967, 0.6597], ["O", 0.654, 0.8374, 0.6326], ["O", 0.2778, 0.9321, 0.8279], ["O", 0.5049, 0.7952, 0.7991], ["O", 0.0883, 0.7016, 0.749], ["O", 0.6632, 0.8229, 0.9634], ["O", 0.3229, 0.3128, 0.8501], ["In", 0.4763, 0.8384, 0.7533], ["O", 0.6285, 0.0005, 0.8611], ["O", 0.364, 0.9374, 0.7696], ["O", 0.6525, 0.8168, 0.7322], ["O", 0.9016, 0.2222, 0.7344], ["In", 0.7075, 0.9803, 0.8198], ["O", 0.1714, 0.8482, 0.9638], ["O", 0.1645, 0.0045, 0.7004], ["In", 0.3648, 0.4694, 0.7608], ["O", 0.202, 0.2675, 0.7487], ["O", 0.1642, 0.1645, 0.9153], ["O", 0.0006, 0.9948, 0.9646]]}, "definitions": "The barrier for holes is the channel's valence edge less the insulator's, and that for electrons is the insulator's conduction edge less the channel's. By our own rule, the glass's valence edge passes over one filled level for every 20 anions, which in oxides usually puts it 0.2 to 0.7 eV under the highest, and with nitrogen can put it further. Its conduction edge passes over up to as many empty levels that are spread over fewer than ten atoms.", "run_times": ["r²SCAN and HSE06 on the channel's crystal (8 atoms): 8 s on 16 vCPUs (Intel Xeon).", "melt, quench and vibrations of the glass with PET-MAD, 6 runs (110 atoms): 2,254 to 3,776 s each on 4 vCPUs (AMD EPYC).", "r²SCAN relaxation of the glass in the DFT code, 6 runs (110 atoms): 242 to 1,041 s each on 16 vCPUs (Intel Xeon).", "levels of the glass in the DFT code, once with HSE06 and twice with dielectric-dependent PBE0, 6 runs (110 atoms): 307 to 687 s each on 16 vCPUs (AMD EPYC, Intel Xeon).", "melt and quench of the insulator on the channel with PET-MAD, 10 runs (279 atoms): 1,033 to 1,771 s each on 16 vCPUs (AMD EPYC, Intel Xeon).", "r²SCAN relaxation of the stack in the DFT code, 10 runs (375 atoms): 242 to 481 s each on 16 vCPUs (Intel Xeon)."]}